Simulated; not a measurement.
{"formula": "Ni3InTe2", "space_group": "I4/mmm", "property": "orbital make-up of the electronic states", "method": {"name": "r²SCAN, with Löwdin's projections of the states", "program": "our DFT code", "known_error": "In our tests on 61 crystals, our DFT code and VASP agreed within 0.05 eV on a centre and 1 point on a share nine times in ten, but another choice of orbitals often changes a share by 10 to 60% of itself, and typically moves a centre by 0.1 eV, or by 0.3 for an early metal's d and 0.7 for a metal's p."}, "notes": ["Our DFT code projects the states on free atoms' orbitals, made orthogonal by Löwdin's method, and our own script averages over energy, so counts and shares are approximate.", "A shell's centre is the mean energy of the middle 80% of its filled states, over all its element's atoms, and its marks are the means around their 10% and 90% points. Its count includes its share of the bonds, so a formally empty shell has one too.", "Energies are from the Fermi level, and states are counted down to −12 eV, or −17 for In 5s, In 5p, Te 5s and Te 5p. A shell may have gaps between its marks, so its centre is a mean and needn't be a level. Weight in a distant band can pull a mark far out, and the centre too.", "Densities of states are of both spins, and are converged to about 5%, except beside narrow peaks and in dips. Those at the Fermi level are averaged over about 0.1 eV, so beside a steep edge they take in its tail.", "The rest of the states lies in shells that aren't named, such as most elements' outer s, or in no orbital, as between the atoms. Most metals' empty p shells aren't projected on, so their neighbours' counts and shares take in part of that weight.", "These states are calculated without spin–orbit coupling, which would split In 5p and Te 5p."], "caution": "The crystal's structure or ground state is in some doubt; see the notes after the results.", "structure": {"cell": {"a": 3.767, "c": 16.502}, "sites": [["Ni", "2a", 0, 0, 0], ["Ni", "4d", 0, 0.5, 0.25], ["In", "2b", 0, 0, 0.5], ["Te", "4e", 0, 0, 0.1504]], "relaxed_in": "r²SCAN", "starting_structure": "a calculated one from the Alexandria database"}, "values": {"filled_shells": {"Ni 3d": {"electrons_per_atom": 8.9, "centre_eV": -2.1, "lower_mark_eV": -3.8, "upper_mark_eV": -1.0}, "In 5s": {"electrons_per_atom": 1.5, "centre_eV": -5.17, "lower_mark_eV": -7.5, "upper_mark_eV": -1.9}, "In 5p": {"electrons_per_atom": 1.8, "centre_eV": null, "lower_mark_eV": null, "upper_mark_eV": -0.7}, "Te 5s": {"electrons_per_atom": 1.8, "centre_eV": -12.54, "lower_mark_eV": -13.3, "upper_mark_eV": -8.0}, "Te 5p": {"electrons_per_atom": 4.3, "centre_eV": -4.42, "lower_mark_eV": -6.5, "upper_mark_eV": -1.3}}, "states_at_the_fermi_level_per_eV_per_atom": 0.46, "mean_states_per_eV_per_atom_in_ranges_from_the_fermi_level": {"−1.5 to 0 eV": 0.91, "−0.3 to 0 eV": 0.49, "0 to 0.3 eV": 0.57, "0 to 1.5 eV": 0.47}, "shares_at_the_fermi_level_percent": {"Ni 3d": 56, "Te 5p": 26, "In 5p": 8, "In 5s": 3, "Te 5s": 2, "the rest": 4}, "states_at_the_fermi_level_per_eV_per_atom_of_its_element": {"Ni 3d": 0.52, "In 5s": 0.096, "In 5p": 0.23, "Te 5s": 0.03, "Te 5p": 0.35}}, "ground_state": {"method": "r²SCAN", "program": "our DFT code", "energy_above_hull_meV_per_atom": 91, "magnetic_order": "ferromagnetic", "kind_of_order_is_decided_in_this_method": false}, "notes_on_the_results": {"notes": ["Part of In 5p lies far down, among the s bands, which pull its lower mark down to −9.5 eV, and can pull its centre too, which comes out at −3.45 eV, so neither is given as a value.", "Within 1.5 eV of the Fermi level the density of states, per eV and atom and averaged over about 0.1 eV, is highest (1.97) at the lower end of that range. Within 1.5 eV of the Fermi level it is lowest (0.36) at the upper end of that range.", "The remaining notes are on the crystal's structure and ground state.", "The magnetic order is undecided, since the lowest states are too close to rank with confidence. DFT often gives a metal weak moments that the real one lacks, so this one's may not be real."]}, "run_times": {"this_property": ["Our DFT code, r²SCAN single point with density of states (6 atoms, 10×10×10 k-mesh, 18×18×18 k-mesh for the density of states, spin-polarised): 59 s on 16 vCPUs (AMD EPYC)."]}}